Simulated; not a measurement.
{"formula": "Ni5RhCu2", "space_group": "Immm", "property": "magnetic moments under pressure", "method": {"name": "r²SCAN, from cells of slightly less and more volume with the shape and atoms relaxed, at 0 K", "program": "dft", "known_error": "In our tests of r²SCAN on three strongly magnetic metals, the net moment's fall with pressure was within 12% of the measured one in two of them, but three times too small in YFe₂, and in 29 crystals whose d ln m/d ln V was 1 or more, another meta-GGA found no magnetic order in half, and typically differed by a factor of two in the rest."}, "notes": ["The remaining notes are on the crystal's structure and ground state.", "r²SCAN can give a metal moments that are too large, or that the real one lacks, and can choose the wrong order."], "structure": {"cell": {"a": 5.015, "b": 5.044, "c": 7.109}, "sites": [["Ni", "2a", 0, 0, 0], ["Ni", "8k", 0.25, 0.25, 0.25], ["Rh", "2b", 0, 0.5, 0.5], ["Cu", "2c", 0.5, 0.5, 0], ["Cu", "2d", 0.5, 0, 0.5]], "relaxed_in": "r²SCAN", "starting_structure": "a calculated one from the Alexandria database"}, "values": {"log_moment_slope_with_log_volume": 0.75, "hydrostatic_bulk_modulus_GPa": 209}, "ground_state": {"method": "r²SCAN", "program": "dft", "energy_above_hull_meV_per_atom": 49, "magnetic_order": "ferromagnetic"}, "notes_on_the_results": {"notes": ["With 2% less and more volume (steps of 0.02 in ln V), and the shape and atoms relaxed, in the same magnetic order, the pressure changes by +4.38 and −3.96 GPa, which is a bulk modulus of 209 GPa. Each 1% of volume changes a by 0.32%, b by 0.34% and c by 0.34%.", "The integral of the spin density's size, which is 0.61 μB per atom, changes by −1.51% when squeezed and by +1.50% when stretched, so d ln m/d ln V is 0.75. The net moment changes by −0.040 and +0.040 μB per formula unit."]}, "run_times": {"this_property": ["r²SCAN relaxation in a fixed cell, 8 runs (8 atoms, 10×10×10 k-mesh, spin-polarised, 1 step): 31 to 42 s each on 16 vCPUs (Intel Xeon), summing to 4.9 min."]}}